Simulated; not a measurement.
{"film": "amorphous In–Ga–Zn oxide (In:Ga:Zn = 2:1:1)", "defect": "one added H", "method": "Plane-wave PAW DFT in VASP 6.6.1, with the potentials In_d, Ga_d_GW, Zn, O and H, at 450 eV, in a periodic amorphous cell of about 72 metal atoms, made self-consistent at the one k-point (¼, ¼, ¼). Each run begins with a rough one in PBEsol, which in a charged cell gives a BRMIX warning, as it starts from neutral atoms. Every run is a single point at a structure that r²SCAN relaxed in our DFT code, in a cell that a learned potential had quenched. A defect's structure is a minimum from a search about one site. It needn't be the lowest there, nor its charge the stable one. The cell has one defect for about 100 O, and a uniform background cancels any charge. Its O are matched to the perfect film's by the least movement, which also names any vacant site, and a distance from the defect is from the nearest of that site and its H. r²SCAN and LAK are meta-GGAs, and HSE06 is a screened hybrid. A shift is a core electron's binding energy, as XPS sees it, less its element's mean in the perfect cell. An initial-state shift has no hole, and is that of the depth of r²SCAN's 1s level, for the metals too. A shift with the hole comes from the cost in total energy of taking an electron from one atom's O 1s, In 3d, Ga 2p or Zn 2p shell and out of the cell, while the valence electrons relax, without spin, and the atoms and the other core electrons are held. That cost less the 1s level's depth is set against its mean over eight O, or two atoms of that metal, drawn at random from the perfect cell, and the difference is added to the initial-state shift. A defect's cell is aligned with the perfect one on the levels of the half of the atoms that lie furthest from the defect. The atoms described are any hydroxyl's O, the nearest metal to any H on metal and, where electrons are trapped, the nearby metal or pair of metals whose spheres gain most s electrons in r²SCAN. Beside an H, those must also match the metals that hold the electrons in our DFT code. If that leaves no O or no metal, the most changed one is added, which is that within 4 Å whose 1s level the defect moves most, up or down. In, Ga and Zn count as bonded to O within 2.65, 2.35 and 2.5 Å, and to H within 2.45, 2.2 and 2.25, and H to O within 1.3.", "film's_making": "The film is modelled by 8 cubic, periodic and stoichiometric cells of 171 atoms, with no surface and no hydrogen of their own. A learned potential cooled each from a melt, at 10 K/ps from 1,900 to 700 K, at no pressure. r²SCAN relaxed the cells to zero pressure, though a cube keeps a shear stress of about 1 GPa, and aged them: it put a vacancy (neutral, and +2) or a proton at each O, or a hydride beside each metal atom, relaxed, undid that and relaxed again, and kept any form that was over 0.04 eV lower with no O–O or metal–metal bond. A wider search can still find lower ones. A sputtered or ALD film isn't made so, and its structure may differ.", "known_errors": "An initial-state shift can have the wrong sign beside a defect: in our first 450 or so defects, r²SCAN's hole added 0.4 to 1.0 eV at a hydroxyl, and took 0.3 to 1.0 eV from a metal with trapped electrons, 0.2 ± 0.1 from a hydride's metal and 0.1 ± 0.2 from an O beside a vacancy. Beside a charged defect that was alone, with no free carriers, the shifts would be roughly 0.2 eV higher for each positive charge and lower for each negative one, which can be 100% of them, and that isn't added. The few drawn atoms leave the zero of the shifts with a hole unsure by about 0.04 eV, or 8% of a shift of 0.5 eV. In five defects' cells, a cutoff of 600 eV or four k-points moved r²SCAN's shifts by at most 0.01 eV, or 2% of their mean size. Between gases, such shifts were within about 5% of those of PySCF with all electrons, though each metal had only two or three gases. No larger cell was tried, and no second code has repeated a film.", "lab_check": "Against hydroxyls' measured O 1s shifts in eight crystalline hydroxides and oxyhydroxides, r²SCAN's were 14% (0.16 eV) off on average, mostly too small, which passes our bar of 25%. LAK's and HSE06's were 12% off. In amorphous InGaZnO₄, ZnGa₂O₄ and ZnAl₂O₄, seven separations of O 1s from a metal's line, less the same in that metal's own oxide, were 92% (0.23 eV) off in r²SCAN, which misses that bar, though the sources themselves scatter by 0.1 to 0.3 eV. The shifts of metal–metal bonds in GaSe and InSe had the right sign and were 33% too small, but are too few for a test. No shift at a vacancy or a hydride was checked.", "series": "XPS shifts: added H atoms in amorphous In–Ga–Zn oxide (In:Ga:Zn = 2:1:1)", "cell": {"name": "cell 5, site 77", "atoms_with_no_defect": "In36 Ga18 Zn18 O99", "side_Å": 13.19, "film's_density_g/cm³": 6.1}, "charge": "+1", "hydrogen_is": "a hydroxyl", "atoms_within_4_Å_of_the_defect_or_described_below,_by_their_numbers_in_this_cell,_xyz_in_Å": "H 171: 0.00 0.00 0.00; O 85: -0.65 -0.13 0.72; O 128: -0.05 -1.05 -1.88; O 122: 2.18 1.12 -0.02; Zn 67: 0.59 -1.66 1.86; In 5: -1.35 -2.12 -0.61; In 25: -1.36 1.92 1.10; Zn 59: 1.22 2.59 -0.92; Ga 38: -1.22 0.04 -2.77; O 118: 0.27 -2.99 0.56; In 27: 2.06 1.45 1.97; O 112: -2.73 -0.50 -1.69; O 130: 2.33 -0.82 2.10; O 157: 0.07 1.88 2.70; O 127: -0.33 3.29 -0.09; O 151: -0.99 1.86 -2.78; In 7: 1.62 -2.33 -2.31; O 120: -2.92 2.28 -0.39; Ga 52: 3.62 0.29 -0.85; O 125: -2.62 -2.53 0.99; O 143: 3.08 -0.78 -2.20; O 160: 0.27 -1.20 3.76; O 170: 1.92 2.22 -2.71", "atoms": [{"line": "O 1s of atom 85", "is": "a hydroxyl's O", "neighbours_(and_how_many_O_each_metal_has)": "In at 2.20 Å (5 O), Zn at 2.27 Å (4 O), In at 2.49 Å (6 O); H at 0.977 Å", "from_the_defect_Å": 0.98, "in_the_perfect_film": "Zn at 2.09 Å (4 O), In at 2.11 Å (5 O), Zn at 2.27 Å (5 O), In at 2.28 Å (6 O)", "moved_from_there_Å": 0.64, "initial-state_shift_in_r²SCAN_eV": 1.0, "of_which_the_change_from_the_perfect_film_eV": 1.11, "shift_with_the_hole_eV": {"r²SCAN": 1.53, "LAK": 1.68, "HSE06": 1.55}}, {"line": "In 3d of atom 5", "is": "the most changed metal within 4 Å", "neighbours": "O at 2.08, 2.12, 2.14, 2.18, 2.38 and 2.49 Å; nearest metal Ga at 3.06 Å", "from_the_defect_Å": 2.59, "in_the_perfect_film": "O at 2.10, 2.12, 2.18, 2.19, 2.28 and 2.35 Å; nearest metal Zn at 3.00 Å", "moved_from_there_Å": 0.19, "initial-state_shift_in_r²SCAN_eV": -0.02, "of_which_the_change_from_the_perfect_film_eV": 0.4, "shift_with_the_hole_eV": {"r²SCAN": -0.02, "LAK": 0.0, "HSE06": -0.02}}], "other_atoms_within_4_Å": {"columns": "the atom (and its neighbours), its distance from the defect in Å, its initial-state shift in r²SCAN, and the change in that from the perfect film, in eV", "rows": ["O 128 (In2Ga) 2.16 0.02 0.24", "O 122 (InGaZn) 2.45 0.37 0.18", "Zn 67 (4 O) 2.56 0.52 0.34", "In 25 (5 O) 2.59 0.58 0.24", "Zn 59 (4 O) 3.01 0.27 0.06", "Ga 38 (4 O) 3.02 0.35 0.10", "O 118 (In2Zn) 3.05 -0.01 0.23", "In 27 (5 O) 3.20 0.43 0.14", "O 112 (In2GaZn) 3.24 0.50 0.12", "O 130 (In3Zn) 3.24 0.10 0.10", "O 157 (In2Zn2) 3.29 0.71 0.12", "O 127 (In2Zn2) 3.31 0.17 0.05", "O 151 (In2Ga) 3.48 0.00 0.03", "In 7 (5 O) 3.66 -0.30 0.06", "O 120 (In3Zn) 3.72 0.27 0.16", "Ga 52 (4 O) 3.73 0.31 0.08", "O 125 (InGaZn) 3.77 -0.01 0.37", "O 143 (In2Ga) 3.87 -0.48 0.06", "O 160 (InGaZn2) 3.95 0.71 0.12", "O 170 (InGaZn) 3.99 -0.27 0.01"]}, "initial-state_shifts_in_r²SCAN_of_the_cell's_98_O_other_than_a_hydroxyl's": {"mean_change_from_the_perfect_film_of_the_13_within_4_Å_eV": 0.14, "greatest_eV": {"here": 0.79, "at_the_same_sites_in_the_perfect_film": 0.77}, "number_over_+0.8_eV": {"here": 0, "at_the_same_sites_in_the_perfect_film": 0}}, "rough_addition_to_the_shifts_beside_the_defect_if_it_were_alone,_with_no_background_or_free_carriers,_as_a_point_charge_in_the_film's_calculated_static_permittivity_eV": 0.18, "mean_seconds_for_one_hole_on_16_vCPUs,_with_the_last_two_starting_from_r²SCAN's_orbitals": {"the start in PBEsol": 264, "r²SCAN": 428, "LAK": 480, "HSE06": 2869}, "run_times": ["r²SCAN ground state, with core levels and field gradients, in VASP, 2 runs (171 to 172 atoms): 892 to 950 s each on 16 vCPUs (AMD EPYC, Intel Xeon).", "single points with a core hole in r²SCAN, then LAK, then HSE06, in VASP, 2 runs (172 atoms): 3,504 to 4,580 s each on 16 vCPUs (AMD EPYC, Intel Xeon).", "LAK ground state, with core levels and field gradients, in VASP (172 atoms): 1,103 s on 16 vCPUs (Intel Xeon).", "HSE06 ground state, with core levels and field gradients, in VASP (172 atoms): 2,803 s on 16 vCPUs (Intel Xeon)."]}